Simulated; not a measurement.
{"formula": "KTaCl2F4", "space_group": "P4_2/mcm", "property": "electric field gradients and quadrupole couplings", "method": {"name": "r²SCAN", "program": "dft", "known_error": "In our tests on 74 crystals, 83 quadrupole couplings of various elements lay typically 10% from the measured ones, and within 25% four times in five, though small ones can be far off."}, "notes": ["The gradients are for atoms at rest. Vzz is the tensor's principal value of largest size. A coupling is the size of eQVzz/h, for the isotope's tabulated quadrupole moment Q (Stone, IAEA, INDC(NDS)-0833, 2021).", "Spin–orbit coupling is left out, which can move the gradients at and beside Ta. In our tests it moved some heavy elements' by next to nothing, and Bi's in Bi₂Se₃ by over half.", "The remaining notes are on the crystal's structure and ground state.", "The gap of a halide in r²SCAN is typically 25 to 35% too narrow, by our tests.", "With spin–orbit coupling a gap in r²SCAN is usually too narrow, so it needn't be nearer the real one than the gap without."], "values": {"sites": {"K": {"Vzz_1e21_V_per_m2": -1.23, "asymmetry": 0.0, "isotope": "39K", "quadrupole_coupling_size_MHz": 1.8, "highest_NQR_line_MHz": 0.899}, "Ta": {"Vzz_1e21_V_per_m2": 39.1, "asymmetry": 0.07, "isotope": "181Ta", "quadrupole_coupling_size_MHz": 2995, "highest_NQR_line_MHz": 641}, "Cl": {"Vzz_1e21_V_per_m2": 9.24, "asymmetry": 0.26, "Vzz_axis": "at right angles to c (towards a neighbouring Ta)", "isotope": "35Cl", "quadrupole_coupling_size_MHz": 18.3, "highest_NQR_line_MHz": 9.23}, "F": {"Vzz_1e21_V_per_m2": 4.02, "asymmetry": 0.5}}}, "structure": {"cell": {"a": 5.742, "c": 10.461}, "sites": [["K", "2b", 0, 0, 0.25], ["Ta", "2c", 0.5, 0.5, 0], ["Cl", "4i", 0.2083, 0.2083, 0], ["F", "8o", 0.3341, 0.3341, 0.3718]], "relaxed_in": "r²SCAN", "starting_structure": "a calculated one, made by putting other elements into a structure from the Materials Project or the Crystallography Open Database and relaxing it with the learned potential PET-OMat"}, "ground_state": {"method": "r²SCAN", "program": "dft", "energy_above_hull_meV_per_atom": 18, "magnetic_order": "none"}, "notes_on_the_results": {"notes": ["By Löwdin's projections, Cl's p orbital along the axis of Vzz holds 1.71 electrons, and the two across it 1.88 each on average. These counts move charge from anions to cations, so they compare only between sites with like neighbours, and to about 0.03 electron. In our tests an imbalance of under 0.2 electron followed the gradient poorly."]}, "run_times": {"this_property": ["r²SCAN single point with electric field gradients (16 atoms, 128 k-points): 26 s on 4 vCPUs (Intel Xeon).", "r²SCAN single point (16 atoms, 128 k-points): 19 s on 4 vCPUs (Intel Xeon).", "Together these used 3.0 vCPU-minutes."]}}